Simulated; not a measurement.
{"formula": "Th(SO4)(TeO3)", "space_group": "P2_1/c", "property": "electric field gradients and quadrupole couplings", "method": {"name": "r²SCAN", "program": "dft", "known_error": "In our tests on 74 crystals, 83 quadrupole couplings of various elements lay typically 10% from the measured ones, and within 25% four times in five, though small ones can be far off."}, "notes": ["The gradients are for atoms at rest. Vzz is the tensor's principal value of largest size. A coupling is the size of eQVzz/h, for the isotope's tabulated quadrupole moment Q (Stone, IAEA, INDC(NDS)-0833, 2021). A site's number counts its element's sites in the structure's order.", "Spin–orbit coupling is left out, which can move the gradients at and beside Th and Te. In our tests it moved some heavy elements' by next to nothing, and Bi's in Bi₂Se₃ by over half.", "We haven't compared a gradient at Th with measurement, so the known error doesn't cover it.", "The remaining notes are on the crystal's structure and ground state.", "The gap in r²SCAN is typically 20 to 30% too narrow, by our tests."], "caution": "Some of these results are doubtful; see the notes after them.", "values": {"sites": {"Th": {"Vzz_1e21_V_per_m2": 25.8, "asymmetry": 0.95, "isotope": "229Th", "quadrupole_coupling_size_MHz": 1941, "highest_NQR_line_MHz": 517}, "Te": {"Vzz_1e21_V_per_m2": -49.1, "asymmetry": 0.35}, "S": {"Vzz_1e21_V_per_m2": 0.69, "asymmetry": 0.89, "isotope": "33S", "quadrupole_coupling_size_MHz": 1.15, "highest_NQR_line_MHz": 0.648}, "O1": {"Vzz_1e21_V_per_m2": 13.9, "asymmetry": 0.11, "Vzz_axis": "towards a neighbouring S", "isotope": "17O", "quadrupole_coupling_size_MHz": 8.63, "highest_NQR_line_MHz": 2.58}, "O2": {"Vzz_1e21_V_per_m2": 13.9, "asymmetry": 0.16, "Vzz_axis": "towards a neighbouring S", "isotope": "17O", "quadrupole_coupling_size_MHz": 8.63, "highest_NQR_line_MHz": 2.58}, "O3": {"Vzz_1e21_V_per_m2": 10.5, "asymmetry": 0.27, "Vzz_axis": "towards a neighbouring Te", "isotope": "17O", "quadrupole_coupling_size_MHz": 6.53, "highest_NQR_line_MHz": 1.93}, "O4": {"Vzz_1e21_V_per_m2": 13.8, "asymmetry": 0.05, "Vzz_axis": "towards a neighbouring S", "isotope": "17O", "quadrupole_coupling_size_MHz": 8.54, "highest_NQR_line_MHz": 2.56}, "O5": {"Vzz_1e21_V_per_m2": 13.9, "asymmetry": 0.22, "Vzz_axis": "towards a neighbouring S", "isotope": "17O", "quadrupole_coupling_size_MHz": 8.58, "highest_NQR_line_MHz": 2.55}, "O6": {"Vzz_1e21_V_per_m2": 11.1, "asymmetry": 0.09, "Vzz_axis": "along b (towards a neighbouring Te)", "isotope": "17O", "quadrupole_coupling_size_MHz": 6.88, "highest_NQR_line_MHz": 2.06}, "O7": {"Vzz_1e21_V_per_m2": 10.2, "asymmetry": 0.28, "Vzz_axis": "towards a neighbouring Te", "isotope": "17O", "quadrupole_coupling_size_MHz": 6.33, "highest_NQR_line_MHz": 1.87}}}, "structure": {"cell": {"a": 7.058, "b": 9.672, "c": 8.831, "beta": 103.86}, "sites": [["Th", "4e", 0.2072, 0.0345, 0.3727], ["Te", "4e", 0.3463, 0.0937, 0.7811], ["S", "4e", 0.1123, 0.6849, 0.5176], ["O", "4e", 0.0445, 0.6006, 0.3768], ["O", "4e", 0.0534, 0.2329, 0.9202], ["O", "4e", 0.1089, 0.0531, 0.6348], ["O", "4e", 0.2303, 0.699, 0.9835], ["O", "4e", 0.2432, 0.5995, 0.6402], ["O", "4e", 0.3472, 0.2149, 0.2711], ["O", "4e", 0.4643, 0.0611, 0.6146]], "relaxed_in": "r²SCAN", "starting_structure": "a measured one from the Crystallography Open Database"}, "ground_state": {"method": "r²SCAN", "program": "dft", "energy_above_hull_meV_per_atom": 0, "magnetic_order": "none"}, "notes_on_the_results": {"notes": ["By Löwdin's projections, O1's p orbital along the axis of Vzz holds 1.44 electrons, and the two across it 1.78 each on average; O2's p orbital along the axis of Vzz holds 1.44 electrons, and the two across it 1.78 each on average; O5's p orbital along the axis of Vzz holds 1.44 electrons, and the two across it 1.78 each on average. These counts move charge from anions to cations, so they compare only between sites with like neighbours, and to about 0.03 electron. In our tests such counts followed large changes of a gradient, but not always those of about 10%.", "Where the asymmetry is near 1, Vzz's sign and axis say little.", "The remaining notes are on the crystal's structure and ground state.", "Another structure of this formula, a measured one (COD 4334439) in space group P2_1/c too but with its atoms arranged differently, lies 8 meV per atom above the crystal."]}, "run_times": {"this_property": ["r²SCAN single point with electric field gradients (40 atoms, 72 k-points): 30 s on 16 vCPUs (Intel Xeon).", "r²SCAN single point (40 atoms, 72 k-points): 35 s on 16 vCPUs (AMD EPYC).", "Together these used 17 vCPU-minutes."]}}